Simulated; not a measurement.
{"formula": "Y2AuGa3", "space_group": "Cm", "property": "magnetic moments under pressure", "method": {"name": "r²SCAN, from cells of slightly less and more volume with the shape and atoms relaxed, at 0 K", "program": "dft", "known_error": "In our tests of r²SCAN on three strongly magnetic metals, the net moment's fall with pressure was within 12% of the measured one in two of them, but three times too small in YFe₂, and in 29 crystals whose d ln m/d ln V was 1 or more, another meta-GGA found no magnetic order in half, and typically differed by a factor of two in the rest."}, "notes": ["The values leave out spin–orbit coupling."], "caution": "Some of these results are doubtful; see the notes after them.", "values": {"log_moment_slope_with_log_volume": null, "hydrostatic_bulk_modulus_GPa": 86.8}, "structure": {"cell": {"a": 10.425, "b": 4.439, "c": 7.218, "beta": 133.01}, "sites": [["Y", "2a", 0, 0, 0], ["Y", "2a", 0.0718, 0, 0.5785], ["Au", "2a", 0.3665, 0, 0.5767], ["Ga", "2a", 0.3714, 0, 0.1712], ["Ga", "2a", 0.6942, 0, 0.3958], ["Ga", "2a", 0.6983, 0, 0.9921]], "relaxed_in": "r²SCAN", "starting_structure": "a calculated one from the Alexandria database"}, "ground_state": {"method": "r²SCAN", "program": "dft", "energy_above_hull_meV_per_atom": 40, "magnetic_order": "ferromagnetic", "kind_of_order_is_decided_in_this_method": false}, "notes_on_the_results": {"notes": ["With 2% less and more volume (steps of 0.02 in ln V), and the shape and atoms relaxed, in the same magnetic order, the pressure changes by +1.83 and −1.64 GPa, which is a bulk modulus of 86.8 GPa. Each 1% of volume changes a by 0.37%, b by 0.25% and c by 0.51%, and the angles too.", "The integral of the spin density's size, which is 0.09 μB per atom, changes by +1.60% when squeezed and by −3.04% when stretched. Those make no single slope, as where the spin state changes. The squeezed side alone gives a d ln m/d ln V of −0.80 and the stretched side −1.52, and neither counts as a result.", "The remaining notes are on the crystal's structure and ground state.", "Another structure of this formula, one built by analogy with a form of Y₂AgGa₃, in space group P3m1, lies 11 meV per atom below the crystal.", "The magnetic order is undecided, since the lowest states are too close to rank with confidence. DFT often gives a metal weak moments that the real one lacks, so this one's may not be real."]}, "run_times": {"this_property": ["r²SCAN relaxation in a fixed cell, 7 runs (6 atoms, 768 k-points, spin-polarised): from 36 s (3 steps) to 1.9 min (4 steps) on 16 vCPUs, summing to 8.8 min."]}}